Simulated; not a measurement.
{"formula": "CrAmS3", "space_group": "Pnma", "property": "magnetic ground state among collinear orders", "method": {"name": "r²SCAN", "program": "dft", "known_error": "On compounds of Ce, Yb and the actinides in our tests, it told rightly whether a magnet has a net moment or is an antiferromagnet in 29 of 41, and gave moments to 30 of 43 that have no magnetic order."}, "notes": ["The moments are spins alone, and a site's is that within a sphere whose radius is about 0.4 of its atom's shortest bond.", "A label such as S1 counts that element's sites, in the structure's order.", "The values with spin–orbit coupling rest on a further run, with no atom moved and the spins started along c. All the others leave it out.", "The polarisation is averaged over about 0.1 eV.", "Moments that are too large can reverse the polarisation's sign, as they do in iron.", "Nearly all the compounds of Am from which the hull is built are copies of like elements' compounds, so a missing competing phase is likelier than usual.", "A partly filled 5f shell has several states in r²SCAN, and a calculation can end in one that is up to 0.1 eV per atom above the lowest, with another gap and another ranking of the magnetic orders. In our tests against measurement, r²SCAN bound trivalent americium too weakly, by about 0.8 eV for each Am atom, and tetravalent by 0.4. So it can make americium divalent where it really isn't.", "The moments on americium are the spins alone, without the orbital moment. In trivalent americium, the usual kind, the orbital moment cancels the spin, so americium may really have no moment.", "In our tests r²SCAN made most magnetic metals' net moments too large, a few by over half. A weak moment can be several times too large, and even a large one may not be real.", "Without a U, r²SCAN can turn an insulating sulfide or selenide with moments into a metal, as r²SCAN did GaV₄S₈ in our tests, though most such metals had no gap in HSE06 either."], "caution": "Some of these results are doubtful; see the notes after them.", "structure": {"cell": {"a": 7.766, "b": 3.735, "c": 13.061}, "sites": [["Cr", "4c", 0.1623, 0.25, 0.0532], ["Am", "4c", 0.4129, 0.25, 0.8269], ["S", "4c", 0.015, 0.25, 0.8936], ["S", "4c", 0.1589, 0.25, 0.4953], ["S", "4c", 0.3045, 0.25, 0.213]], "relaxed_in": "r²SCAN", "starting_structure": "a guess, made by putting other elements into another crystal's structure, with its cell estimated from like compounds, by learned potentials and a fit to DFT's volumes"}, "values": {"magnetic_order": "ferromagnetic", "kind_of_order_is_decided_in_this_method": false, "net_moment_μB_per_formula_unit": 9.01, "magnetisation_T": 1.11, "site_moments_μB": {"Cr": 2.73, "Am": 6.06, "S1": -0.13, "S2": -0.17, "S3": -0.12}, "spin_polarisation_at_fermi_level_percent": 97, "with_spin_orbit": {"sizes_of_spin_moments_μB": {"Cr": 2.74, "Am": 5.84, "S": 0.12}, "net_spin_moment_μB_per_formula_unit": 8.85}, "without_it_on_the_same_k_points": {"sizes_of_spin_moments_μB": {"Cr": 2.73, "Am": 6.06, "S": 0.14}, "net_spin_moment_μB_per_formula_unit": 9.01}, "list_of_orders": [{"order": "parallel spins", "energy_meV_per_magnetic_atom": 0}, {"order": "spins opposed in all of the Cr–Cr pairs at 3.43 Å, all of the Am–Cr pairs at 3.54 Å, none at 4.08 Å, all at 5.15 Å, all at 5.33 Å and none of the Am–Am pairs at 5.75 Å", "energy_meV_per_magnetic_atom": 9.0}, {"order": "Am opposed to Cr (spins opposed in none of the Cr–Cr pairs at 3.43 Å, all of the Am–Cr pairs at 3.54 Å, all at 4.08 Å, all at 5.15 Å, all at 5.33 Å and none of the Am–Am pairs at 5.75 Å)", "energy_meV_per_magnetic_atom": 11.3}]}, "ground_state": {"method": "r²SCAN", "program": "dft", "energy_above_hull_meV_per_atom": 13}, "notes_on_the_results": {"notes": ["By their coarse meshes of k-points, the list's energies can be several meV off.", "The magnetic order is undecided, since the lowest states are too close to rank with confidence. One of them has opposed spins and no net moment, and the values are for another. The pairs that S bridges at over 140° are Am–S–Cr at 5.15 Å (145°) and 5.33 Å (167°); and Am–S–Am at 5.75 Å (159°).", "This is the lowest state found from 17 collinear starts. The list's distances and energies, per Cr or Am atom, are from rougher runs with fewer k-points, on the structure relaxed from parallel spins. With the two compared states relaxed and with the full k-points, the best other state lies 2.0 meV per Cr or Am atom higher. The list leaves out further states, from +12.9 up.", "It isn't a half-metal: the minority spin has a gap of 0.92 eV, but the Fermi level lies 0.14 eV below it. r²SCAN puts the filled 5f levels of americium too high and the empty ones too low, which can close a gap, and then makes its magnetic order and spin polarisation unreliable."]}}